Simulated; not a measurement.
{"formula": "KPbCuCl4", "space_group": "P2_1/m", "property": "orbital make-up of the electronic states", "method": {"name": "r²SCAN+rVV10, with Löwdin's projections of the states", "program": "our DFT code", "known_error": "In our tests on 61 crystals, our DFT code and VASP agreed within 0.05 eV on a centre and 1 point on a share nine times in ten, but another choice of orbitals often changes a share by 10 to 60% of itself, and typically moves a centre by 0.1 eV, or by 0.3 for an early metal's d and 0.7 for a metal's p."}, "notes": ["Our DFT code projects the states on free atoms' orbitals, made orthogonal by Löwdin's method, and our own script averages over energy, so counts and shares are approximate.", "A shell's centre is the mean energy of the middle 80% of its filled states, over all its element's atoms, and its marks are the means around their 10% and 90% points. Its count includes its share of the bonds, so a formally empty shell has one too.", "Energies are from the valence-band top, and states are counted down to −12 eV, or −17 for K 3p, Pb 6s, Pb 6p and Cl 3p. A shell may have gaps between its marks, so its centre is a mean and needn't be a level. Weight in a distant band can pull a mark far out, and the centre too.", "The shares of the highest filled and the lowest empty state are means over any states that are degenerate with them. Those within 0.3 eV can differ, since a flatter band nearby can outweigh that state.", "The rest of the states lies in shells that aren't named, such as most elements' outer s, or in no orbital, as between the atoms. Most metals' empty p shells aren't projected on, so their neighbours' counts and shares take in part of that weight.", "These states are calculated without spin–orbit coupling, which would split Pb 6p.", "The remaining notes are on the crystal's structure and ground state.", "r²SCAN binds monovalent Cu in halides too weakly against divalent Cu and the metal, by 0.3 to 0.5 eV for each Cu atom in our tests against measurement. So it makes the real CuCl, CuBr and CuI unstable, and halides with less Cu too stable.", "r²SCAN+rVV10 puts Cu's and Ag's filled d levels too high, so such a compound's gap is typically 1 to 2 eV too narrow, and can close.", "With spin–orbit coupling a gap in r²SCAN+rVV10 is usually too narrow, so it needn't be nearer the real one than the gap without."], "structure": {"cell": {"a": 6.368, "b": 6.775, "c": 8.672, "beta": 109.84}, "sites": [["K", "2e", 0.2663, 0.25, 0.445], ["Pb", "2e", 0.2682, 0.25, 0.9405], ["Cu", "2e", 0.7744, 0.25, 0.8236], ["Cl", "2e", 0.9009, 0.25, 0.6145], ["Cl", "2e", 0.9211, 0.25, 0.0978], ["Cl", "4f", 0.4942, 0.5035, 0.7705]], "relaxed_in": "r²SCAN+rVV10", "starting_structure": "a calculated one from the Alexandria database"}, "values": {"filled_shells": {"K 3p": {"electrons_per_atom": 6.0, "centre_eV": -13.22, "lower_mark_eV": -13.3, "upper_mark_eV": -13.2}, "Pb 6s": {"electrons_per_atom": 2.0, "centre_eV": -7.41, "lower_mark_eV": -8.4, "upper_mark_eV": -2.1}, "Pb 6p": {"electrons_per_atom": 1.3, "centre_eV": null, "lower_mark_eV": null, "upper_mark_eV": -2.2}, "Cu 3d": {"electrons_per_atom": 9.8, "centre_eV": -0.69, "lower_mark_eV": -3.3, "upper_mark_eV": -0.1}, "Cl 3p": {"electrons_per_atom": 5.6, "centre_eV": -3.36, "lower_mark_eV": -4.7, "upper_mark_eV": -1.6}}, "shares_within_0.3_eV_of_the_valence_band_top_percent": {"Cu 3d": 73, "Cl 3p": 23, "Pb 6p": 1, "the rest": 2}, "shares_within_0.3_eV_of_the_conduction_band_bottom_percent": {"Pb 6p": 71, "Cl 3p": 14, "Cu 3d": 2, "the rest": 12}, "shares_of_the_highest_filled_state_percent": {"Cu 3d": 70, "Cl 3p": 29, "the rest": 1}, "shares_of_the_lowest_empty_state_percent": {"Pb 6p": 73, "Cl 3p": 13, "Cu 3d": 2, "the rest": 12}}, "ground_state": {"method": "r²SCAN+rVV10", "program": "our DFT code", "energy_above_hull_meV_per_atom": 32, "magnetic_order": "none"}, "notes_on_the_results": {"notes": ["Part of Pb 6p lies far down, among the s bands, which pull its lower mark down to −15.6 eV, and can pull its centre too, which comes out at −5.39 eV, so neither is given as a value.", "The highest energy at which K 3p holds most of the states is −13.15 eV, and the next band begins 4.75 eV above that."]}, "run_times": {"this_property": ["Our DFT code, r²SCAN+rVV10 single point with density of states (14 atoms, 60 k-points, 560-point k-mesh for the density of states): 48 s on 16 vCPUs (Intel Xeon)."]}}